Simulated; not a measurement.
{"formula": "Hf0.233Zr0.767C", "space_group": "Fm-3m", "property": "random alloy", "of": {"alloy": "Hf1-xZrxC", "x": 0.767}, "method": {"name": "r²SCAN on a special quasirandom cell of 60 atoms, at 0 K and without the entropy of mixing", "program": "The DFT code, and icet 4.0 for the arrangement", "known_error": "We have no test on such alloys, and in our tests on eight alloys of two metals, the mixing energy missed the measured or fitted one by 17 meV per atom on average, and by 48 in Cu–Au."}, "notes": ["Neither end member was found to have moments, and the cell was calculated without spin.", "The distances are means over each shared site's 6 nearest atoms.", "The formation energy is relative to hcp Hf, ω-Zr (lower in r²SCAN than its usual form) and graphite."], "values": {"mixing_energy_meV_per_atom": 2.3, "interaction_parameter_eV_per_shared_site": 0.026, "formation_energy_eV_per_atom": -1.02, "density_g_per_cm3": 7.93, "volume_Å3_per_atom": 12.93, "volume_above_vegards_law_percent": 0.0, "mean_nearest_neighbour_distances_Å": {"Hf–C": 2.34, "Zr–C": 2.35}}, "structure": {"cell": {"a": 4.695}, "sites": [[{"Hf": 0.233, "Zr": 0.767}, "4a", 0, 0, 0], ["C", "4b", 0.5, 0.5, 0.5]], "relaxed_in": "r²SCAN", "starting_structure": "one between the relaxed HfC and ZrC, both begun in the structure of HfC, which is a calculated one from the Materials Project"}, "ground_state": {"method": "r²SCAN", "program": "dft", "energy_above_hull_meV_per_atom": 2}, "notes_on_the_results": {"notes": ["The mixing energy takes the end members on the cell's own k-points, and would be 2.7 meV per atom with them on their usual meshes. In our tests on small cells of metals, the k-points left errors of up to 4 meV per atom in the mixing energy.", "The structure is the supercell's average, in HfC's symmetry, and the atoms lie up to 0.03 Å from its sites. A learned potential took the relaxation's first steps, and DFT finished it."]}, "run_times": {"this_property": ["r²SCAN single point, 4 runs (2 atoms): from 2 s (13×13×13 k-mesh, light settings) to 7 s (13×13×13 k-mesh, spin-polarised, light settings) on 4 vCPUs, summing to 18 s.", "r²SCAN relaxation, 2 runs (2 atoms, 4 steps): 5 s (15×15×15 k-mesh) and 15 s (20×20×20 k-mesh) on 4 vCPUs (Intel Xeon).", "r²SCAN single point with band energies (2 atoms, 12×12×12 k-mesh, bands at 256 k-points): 5 s on 4 vCPUs (AMD EPYC).", "r²SCAN single point with density of states (2 atoms, 5,488 k-points): 6 s on 4 vCPUs (Intel Xeon Platinum 8488C).", "r²SCAN+SOC single point with density of states (2 atoms, 5,488 k-points): 8 s on 4 vCPUs (Intel Xeon 6975P-C).", "The learned potential PET-MAD, first guess at the structure, which DFT may not use (2 atoms): 8 s on 4 vCPUs (AMD EPYC).", "r²SCAN single point, 6 runs (2 atoms): from 4 s (2,000 k-points, light settings) to 25 s (4,500 k-points) on 4 vCPUs (Intel Xeon), summing to 72 s.", "r²SCAN single point (60 atoms, 150 k-points): 2.1 min on 16 vCPUs (AMD EPYC).", "r²SCAN relaxation, 2 runs (2 atoms, 4 steps): 10 s (15×15×15 k-mesh) and 11 s (20×20×20 k-mesh) on 4 vCPUs (Intel Xeon).", "r²SCAN relaxation (60 atoms, 4×4×4 k-mesh, 4 steps): 4.5 min on 16 vCPUs (Intel Xeon).", "r²SCAN single point with band energies (2 atoms, 12×12×12 k-mesh, bands at 256 k-points): 10 s on 4 vCPUs (Intel Xeon).", "The learned potential PET-MAD, relaxations of the shaken end members, with the choice of their supercell (60 atoms): 35 s on 4 vCPUs (Intel Xeon).", "icet and the learned potential PET-MAD, search for a special quasirandom structure, and its relaxation to start DFT from (60 atoms): 26 s on 4 vCPUs (Intel Xeon).", "Together these used 2.0 vCPU-hours.", "Of these, the runs added for a random alloy's supercell (methods run: r²SCAN, a learned potential) used 2.0 vCPU-hours.", "A calculation may also rest on runs that weren't added for it.", "Its runs, timed or not, include those on its pure end members."]}}